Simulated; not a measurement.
{"formula": "SrPtF6", "space_group": "R-3", "property": "band gap", "method": {"name": "HSE06, without phonons or spin–orbit coupling, but for the values that name the coupling", "program": "dft", "known_error": "We have no test on such crystals, and in our tests on nine compounds of Pd, Pt or Ir without moments, none an oxide, fluoride or chloride, HSE06 missed the measured gap by 0.3 eV on average, either way."}, "notes": ["If this gap lies between the filled and the empty d levels of Pt, excitations within that shell can absorb light far below it.", "The change that spin–orbit coupling makes to the gap is from HSE06 made self-consistent with it.", "Coordinates of k are in the reciprocal axes of the conventional cell."], "caution": "The crystal's structure or ground state is in some doubt; see the notes after the results.", "structure": {"cell": {"a": 5.315, "c": 15.408}, "sites": [["Sr", "3a", 0, 0, 0], ["Pt", "3b", 0, 0, 0.5], ["F", "18f", 0.0262, 0.306, 0.4251]], "relaxed_in": "r²SCAN", "starting_structure": "a calculated one, made by putting other elements into a structure from the Materials Project or the Crystallography Open Database and relaxing it with the learned potential PET-OMat"}, "values": {"band_gap_eV": 4.96, "gap_type": "indirect", "valence_top_at": "zone-boundary point k = (0.5, 0, 0.5)", "conduction_bottom_at": "zone-boundary point k = (0, 0.5, 1)", "least_direct_gap_eV": 5.0, "least_direct_gap_at": "zone-boundary point k = (0, 0.5, 1)", "band_gap_with_spin_orbit_eV": 4.72, "least_direct_gap_with_spin_orbit_eV": 4.79}, "ground_state": {"method": "r²SCAN", "program": "dft", "energy_above_hull_meV_per_atom": 36, "band_gap_eV": 3.26, "band_gap_with_spin_orbit_eV": 3.01, "magnetic_order": "none"}, "notes_on_the_results": {"notes": ["The remaining notes are on the crystal's structure and ground state.", "The crystal lies 36 meV per atom above another structure of this formula, one from our own calculations in space group R-3 too but with its atoms arranged differently."]}, "run_times": {"this_property": ["HSE06 single point with band energies (8 atoms, 50 k-points, bands at 2 k-points): 11 s on 16 vCPUs (AMD EPYC).", "HSE06 single point (8 atoms, 32 k-points): 7 s on 16 vCPUs (AMD EPYC).", "HSE06+SOC single point (8 atoms, 32 k-points): 22 s on 16 vCPUs (AMD EPYC).", "Together these used 11 vCPU-minutes."]}}